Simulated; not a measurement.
{"formula": "P4S3", "space_group": "Pnma", "property": "relaxed structure and ground state", "method": {"name": "PBE", "program": "dft", "in_general": "The crystal is relaxed with density functional theory in a plane-wave PAW code, using PBE, a GGA functional, with spin. DFT starts from a learned potential's guess (PET-MAD or PET-OMat) where that lies near the starting structure, and from the starting structure too where the guess goes far. A few collinear magnetic orders are tried wherever a moment survives, and the relaxation keeps the starting symmetry unless such an order lowers it. All this is at 0 K, for perfectly ordered crystals, without zero-point energy, spin–orbit coupling, a Hubbard U or long-range dispersion forces."}, "caution": "Some of these results are doubtful; see the notes after them.", "structure": {"cell": {"a": 11.366, "b": 10.285, "c": 16.64}, "sites": [["P", "4c", 0.038, 0.25, 0.0177], ["P", "4c", 0.0613, 0.25, 0.2159], ["P", "4c", 0.1775, 0.25, 0.6887], ["P", "4c", 0.4735, 0.25, 0.9537], ["P", "8d", 0.0167, 0.1402, 0.731], ["P", "8d", 0.2135, 0.14, 0.1611], ["S", "4c", 0.1591, 0.25, 0.5628], ["S", "4c", 0.434, 0.25, 0.376], ["S", "8d", 0.0708, 0.5926, 0.3766], ["S", "8d", 0.1523, 0.0926, 0.0453]], "relaxed_in": "PBE", "starting_structure": "a calculated one from the Materials Project", "before_relaxation": {"space_group": "Pnma", "cell": {"a": 10.702, "b": 9.864, "c": 14.258}, "sites": [["P", "4c", 0.0228, 0.25, 0.0097], ["P", "4c", 0.0797, 0.25, 0.2358], ["P", "4c", 0.208, 0.25, 0.6789], ["P", "4c", 0.4683, 0.25, 0.965], ["P", "8d", 0.048, 0.137, 0.7428], ["P", "8d", 0.2301, 0.1366, 0.16], ["S", "4c", 0.1651, 0.25, 0.5357], ["S", "4c", 0.4315, 0.25, 0.3595], ["S", "8d", 0.0634, 0.5868, 0.3724], ["S", "8d", 0.1475, 0.0875, 0.0318]]}}, "values": {"volume_Å3_per_atom": 34.74, "density_g_per_cm3": 1.5, "formation_energy_eV_per_atom": -0.167, "band_gap_eV": 2.79, "least_direct_gap_eV": 2.79, "magnetic_order": "none"}, "notes_on_the_results": {"notes": ["Relaxed P₄S₃: space group Pnma, 56 atoms in the primitive cell, 34.74 Å³ per atom, 1.50 g/cm³", "Neighbours: P1 and P4 have 3 S at 2.13 Å. P2, P3, P5 and P6 have 1 S at 2.11 Å and 2 P at 2.26 Å. S1, S2, S3 and S4 have 2 P at 2.11 to 2.13 Å (103° apart).", "The strongest bonds, judged by their lengths, form separate P₄S₃ groups, and the shortest contact between those is S–S at 4.13 Å.", "DFT ends in this structure both from the starting structure and from a learned potential's guess.", "Formation energy: −0.167 eV per atom, from black P (space group Cmce; measured enthalpies usually start from red P or else from white P, which lies higher) and orthorhombic S₈ (space group Fddd).", "Magnetism: no moments survive from a start with parallel spins.", "Band gap (PBE): 2.79 eV, direct, at Γ."], "on_the_method": {"caveats": ["Its layers, chains or molecules are all but unbound in this functional, so its volume probably depends on where the relaxation stopped."]}}, "run_times": {"this_calculation": ["The learned potential PET-MAD, first guess at the structure, which DFT may not use (56 atoms): 13 s on 4 vCPUs (Intel Xeon).", "PBE single point, 2 runs (56 atoms, 8 k-points, spin-polarised): 20 to 32 s each on 16 vCPUs (AMD EPYC).", "PBE relaxation, 6 runs (56 atoms): from 8 s (4 k-points, 2 steps) to 63 s (8 k-points, 10 steps) on 16 vCPUs, summing to 3.1 min.", "PBE single point with band energies, 2 runs (56 atoms, 8 k-points): 26 s (bands at 4 k-points) and 43 s (bands at 33 k-points) on 16 vCPUs.", "Together these used 82 vCPU-minutes."]}}